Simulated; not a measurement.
{"formula": "AgCr2S4", "space_group": "C2/m", "property": "relaxed structure and formation energy", "method": {"name": "r²SCAN", "program": "dft", "known_error": "On magnetic metals in our tests, it missed measured formation enthalpies by 0.08 eV per atom and volumes by 2% on average. Its competing phases and elements may have used any of our builds. Put on one zero, their energies agreed within 0.13 meV per atom in nine of ten, but about one magnetic run in fifty ended in another state."}, "notes": ["A learned potential took the relaxation's first steps, and DFT finished it. No distortion of lower symmetry was looked for, except any that an order of spins or orbitals brings, so the crystal may be unstable against one.", "The hull is built from a list of measured and predicted phases of these elements, in the same method. Most of those were relaxed by a learned potential and then loosely by DFT, which in a few left the potential's cell as it was.", "In our tests the cohesive energies of 22 transition metals missed by 0.4 eV per atom on average, and a compound carries its elements' errors in proportion.", "The states at the Fermi level are averaged over about 0.1 eV.", "A label such as S1 counts that element's sites, in the structure's order.", "The formation energy is relative to fcc Ag, antiferromagnetic bcc Cr and orthorhombic S₈.", "Without a U, r²SCAN can turn an insulating sulfide or selenide with moments into a metal, as r²SCAN did GaV₄S₈ in our tests, though most such metals had no gap in HSE06 either.", "r²SCAN can give a metal moments that are too large, or that the real one lacks, and can choose the wrong order."], "caution": "Some of these results are doubtful; see the notes after them.", "structure": {"cell": {"a": 13.773, "b": 3.492, "c": 5.97, "beta": 116.23}, "sites": [["Ag", "2a", 0, 0, 0], ["Cr", "4i", 0.2584, 0, 0.2721], ["S", "4i", 0.1376, 0, 0.4668], ["S", "4i", 0.3503, 0, 0.014]], "relaxed_in": "r²SCAN", "before_relaxation": {"source": "a calculated one from the Alexandria database", "space_group": "C2/m", "cell": {"a": 13.903, "b": 3.478, "c": 5.918, "beta": 115.15}, "sites": [["Ag", "2a", 0, 0, 0], ["Cr", "4i", 0.2578, 0, 0.2749], ["S", "4i", 0.1384, 0, 0.4707], ["S", "4i", 0.3475, 0, 0.01]]}}, "values": {"formation_energy_eV_per_atom": -0.752, "energy_above_hull_meV_per_atom": 47, "cohesive_energy_eV_per_atom": 3.85, "band_gap_eV": 0.0, "states_at_fermi_level_per_eV_per_atom": 0.4, "unenhanced_sommerfeld_coefficient_mJ_per_K2_per_mol_of_atoms": 0.93, "density_g_per_cm3": 4.39, "volume_Å3_per_atom": 18.39, "magnetic_order": "ferromagnetic", "kind_of_order_is_decided_in_this_method": true, "net_moment_μB_per_formula_unit": 5.08, "dimensions_of_bonding": 3, "is_polar": false, "nearest_neighbours_Å": {"Cr–S": 2.36, "Ag–S": 2.59}, "neighbours": {"Ag": "6 S (2 at 2.59 and 4 at 2.73 Å) [AgS₆ octahedron, angles 79 to 101°]", "Cr": "6 S at 2.36 to 2.44 Å [CrS₆ octahedron, angles 83 to 96°]", "S1": "3 Cr (2 at 2.36 and 1 at 2.41 Å) and 1 Ag at 2.59 Å", "S2": "3 Cr (1 at 2.39 and 2 at 2.44 Å) and 2 Ag at 2.73 Å"}, "shortest_distances_of_other_pairs_Å": {"Ag–Cr": 3.19, "Cr–Cr": 3.33, "Ag–Ag": 3.49}, "lowest_mixture_of_other_formulas": [{"formula": "AgCrS2", "space_group": "R-3m", "share_of_atoms": 0.571, "formation_energy_eV_per_atom": -0.744, "structure_is_by_analogy": true}, {"formula": "Cr2S3", "space_group": "R-3", "share_of_atoms": 0.357, "formation_energy_eV_per_atom": -1.044, "structure_is_from": "the Materials Project"}, {"formula": "S", "share_of_atoms": 0.071}], "energy_above_that_mixture_meV_per_atom": 47}, "notes_on_the_results": {"notes": ["In a separate calculation of its elastic constants at 0 K, a strain lowered the structure's energy, so it came out mechanically unstable. These values are for it undistorted.", "Through its 6 S, Ag shares faces with 2 Cr, edges with 2 Ag, and corners with 12 Cr. Through its 6 S, Cr shares a face with 1 Ag, edges with 6 Cr, and corners with 6 Ag.", "Another structure of this formula, one from the Materials Project in space group Fd-3m, lies 42 meV per atom below the crystal. That structure has a formation energy of −0.793 eV per atom and 18.6 Å³ per atom, and is listed with 14 atoms in its primitive cell. On its own mesh of k-points, that structure's gap is zero in r²SCAN (a full calculation may find another magnetic order, and a gap that differs by about 1 eV).", "The AgCrS₂ in the mixture lies 14 meV per atom below a measured form, which is in space group R3m (COD 1534298)."]}, "run_times": {"relaxation_and_ground_state": ["The learned potential PET-OMat, first guess at the structure, which DFT may not use (7 atoms): 7 s on 4 vCPUs (Intel Xeon).", "r²SCAN single point, 6 runs (7 atoms): from 10 s (240 k-points, light settings) to 19 s (240 k-points, spin-polarised, light settings) on 4 vCPUs, summing to 87 s.", "r²SCAN single point, 15 runs (spin-polarised): from 7 s (14 atoms, 144 k-points, light settings) to 35 s (14 atoms, 480 k-points) on 16 vCPUs (AMD EPYC), summing to 3.8 min.", "r²SCAN relaxation, 4 runs (spin-polarised): from 15 s (7 atoms, 405 k-points, 6 steps) to 31 s (14 atoms, 216 k-points, 7 steps) on 16 vCPUs (AMD EPYC), summing to 93 s.", "r²SCAN single point with band energies, 3 runs (7 atoms, 960 k-points, spin-polarised): from 16 s (bands at 10 k-points) to 28 s (bands at 464 k-points) on 16 vCPUs (AMD EPYC), summing to 62 s.", "Together these used 1.8 vCPU-hours."]}}